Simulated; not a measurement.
{"formula": "Pb4SeBr6", "space_group": "Imm2", "property": "Raman spectrum", "method": {"name": "harmonic modes at Γ, from force constants by displacements in r²SCAN+rVV10, and Born charges and Raman tensors by perturbation theory in r²SCAN, with Placzek's formula for a powder's areas at 532 nm and 300 K, off resonance", "program": "The DFT code, with our own scripts for the modes, their symmetries and their areas", "known_error": "In our tests on 40 insulators, half of 110 measured Raman lines were met within 1.4%, and nine in ten within 7%; none of those crystals had an imaginary mode at Γ."}, "notes": ["Strongest means of largest area. Widths aren't calculated, and a narrow line may stand taller.", "A mode whose frequency is imaginary or zero has no Raman strength.", "Only a few kinds of bond are examined in naming a mode's motion, so it may also stretch others.", "A negative frequency is an imaginary one.", "The vibrations are calculated without spin–orbit coupling, which can shift them with such heavy atoms.", "Stability away from Γ wasn't calculated.", "The remaining notes are on the crystal's structure and ground state.", "Without spin–orbit coupling, the gap in r²SCAN+rVV10 of a halide of Tl or Pb is typically about 10% too narrow.", "With spin–orbit coupling a gap in r²SCAN+rVV10 is usually too narrow, so it needn't be nearer the real one than the gap without."], "caution": "Some of these results are doubtful; see the notes after them.", "values": {"lines_allowed_by_symmetry": 30, "strongest_line_cm-1": null, "strongest_line_percent_of_area": null, "strongest_line_efficiency_1e-9_per_cm_per_sr": null, "total_efficiency_1e-9_per_cm_per_sr": null, "lines": [{"frequency_cm-1": -28, "symmetry": "B2", "area_percent_of_strongest": null, "kinetic_energy_and_motion": "Se 55%, Pb 27%, Br 18%"}, {"frequency_cm-1": 26, "symmetry": "A2", "area_percent_of_strongest": null, "kinetic_energy_and_motion": "Pb 92%"}, {"frequency_cm-1": 31, "symmetry": "B1", "area_percent_of_strongest": null, "kinetic_energy_and_motion": "Pb 86%"}, {"frequency_cm-1": 32, "symmetry": "A1", "area_percent_of_strongest": null, "kinetic_energy_and_motion": "Pb 88%"}, {"frequency_cm-1": 34, "symmetry": "A1", "area_percent_of_strongest": null, "kinetic_energy_and_motion": "Pb 92%"}, {"frequency_cm-1": 34, "symmetry": "B1", "area_percent_of_strongest": null, "kinetic_energy_and_motion": "Pb 91%"}, {"frequency_cm-1": 37, "symmetry": "B2", "area_percent_of_strongest": null, "kinetic_energy_and_motion": "Pb 84%"}, {"frequency_cm-1": 58, "symmetry": "B1", "area_percent_of_strongest": null, "kinetic_energy_and_motion": "Br 62%, Pb 38%"}, {"frequency_cm-1": 58, "symmetry": "A1", "area_percent_of_strongest": null, "kinetic_energy_and_motion": "Br 66%, Pb 33%"}, {"frequency_cm-1": 61, "symmetry": "B2", "area_percent_of_strongest": null, "kinetic_energy_and_motion": "Br 87%"}, {"frequency_cm-1": 65, "symmetry": "B2", "area_percent_of_strongest": null, "kinetic_energy_and_motion": "Br 47%, Pb 41%"}, {"frequency_cm-1": 73, "symmetry": "B2", "area_percent_of_strongest": null, "kinetic_energy_and_motion": "Br 50%, Pb 49%"}, {"frequency_cm-1": 77, "symmetry": "A2", "area_percent_of_strongest": null, "kinetic_energy_and_motion": "Br 99%"}, {"frequency_cm-1": 80, "symmetry": "A1", "area_percent_of_strongest": null, "kinetic_energy_and_motion": "Br 95%"}, {"frequency_cm-1": 86, "symmetry": "B2", "area_percent_of_strongest": null, "kinetic_energy_and_motion": "Br 78%, Pb 21%"}, {"frequency_cm-1": 88, "symmetry": "A1", "area_percent_of_strongest": null, "kinetic_energy_and_motion": "Pb 82%, Br 16%"}, {"frequency_cm-1": 91, "symmetry": "B1", "area_percent_of_strongest": null, "kinetic_energy_and_motion": "Br 95%"}, {"frequency_cm-1": 95, "symmetry": "A2", "area_percent_of_strongest": null, "kinetic_energy_and_motion": "Br 94%"}, {"frequency_cm-1": 99, "symmetry": "B2", "area_percent_of_strongest": null, "kinetic_energy_and_motion": "Br 46%, Pb 42%"}, {"frequency_cm-1": 100, "symmetry": "A1", "area_percent_of_strongest": null, "kinetic_energy_and_motion": "Br 93%"}, {"frequency_cm-1": 105, "symmetry": "A2", "area_percent_of_strongest": null, "kinetic_energy_and_motion": "Br 99%"}, {"frequency_cm-1": 105, "symmetry": "B2", "area_percent_of_strongest": null, "kinetic_energy_and_motion": "Br 57%, Pb 42%"}, {"frequency_cm-1": 108, "symmetry": "B1", "area_percent_of_strongest": null, "kinetic_energy_and_motion": "Br 96%"}, {"frequency_cm-1": 114, "symmetry": "A1", "area_percent_of_strongest": null, "kinetic_energy_and_motion": "Br 91%"}, {"frequency_cm-1": 117, "symmetry": "A1", "area_percent_of_strongest": null, "kinetic_energy_and_motion": "Br 88%"}, {"frequency_cm-1": 121, "symmetry": "B2", "area_percent_of_strongest": null, "kinetic_energy_and_motion": "Br 80%, Pb 19%"}, {"frequency_cm-1": 140, "symmetry": "B2", "area_percent_of_strongest": null, "kinetic_energy_and_motion": "Br 97%"}, {"frequency_cm-1": 141, "symmetry": "A1", "area_percent_of_strongest": null, "kinetic_energy_and_motion": "Br 97%"}, {"frequency_cm-1": 145, "symmetry": "B1", "area_percent_of_strongest": null, "kinetic_energy_and_motion": "Se 83%, Pb 16%; stretches Pb–Se"}, {"frequency_cm-1": 190, "symmetry": "A1", "area_percent_of_strongest": null, "kinetic_energy_and_motion": "Se 85%; stretches Pb–Se"}], "optical_modes_by_where_symmetry_allows_them": {"Raman": "4A2", "Raman and infrared": "10A1 + 6B1 + 10B2"}, "mean_electronic_permittivity": 6.16}, "structure": {"cell": {"a": 4.332, "b": 15.765, "c": 9.859}, "sites": [["Pb", "2a", 0, 0, 0], ["Pb", "2b", 0, 0.5, 0.0315], ["Pb", "4d", 0, 0.2452, 0.7776], ["Se", "2a", 0, 0, 0.7147], ["Br", "4d", 0, 0.1189, 0.2949], ["Br", "4d", 0, 0.3102, 0.078], ["Br", "4d", 0, 0.3629, 0.4687]], "relaxed_in": "r²SCAN+rVV10", "starting_structure": "a calculated one from the Materials Project"}, "ground_state": {"method": "r²SCAN+rVV10", "program": "dft", "energy_above_hull_meV_per_atom": 28, "magnetic_order": "none"}, "notes_on_the_results": {"notes": ["Its lines under 50 cm⁻¹ aren't counted among the strongest, in the shares or in the efficiencies. They lie close to the laser's own line, and their areas go nearly as the inverse square of an unsure frequency. As calculated, and in percent of the strongest line above 50 cm⁻¹, those areas are 2 at 26, 29 at 31, 27 at 32, 14 at 34, 6 at 34 and 13 at 37 cm⁻¹.", "By the unsettled areas, the line of largest area above 50 cm⁻¹, at 88 cm⁻¹ and of symmetry A1, has an efficiency of 1686 × 10⁻⁹ per cm and steradian, and 34% of the area of all the transverse lines above 50 cm⁻¹. Together, they have 4995 × 10⁻⁹ per cm and steradian.", "A spectrum might not resolve the strongest and the line at 86.4 cm⁻¹. As one line, they would have an efficiency of 2493 × 10⁻⁹ per cm and steradian, but only vibrations that symmetry makes equal count as one line here.", "No strongest line or area counts as a value, since the structure is unstable as calculated.", "In the vibration at 88 cm⁻¹, with the largest move of an atom taken as 0.1 Å, the first-order changes of length include +0.05 to +0.13 Å for Pb–Se (2.81 to 2.82 Å long).", "For the three strongest lines above 50 cm⁻¹ by the unsettled areas, the sites with at least 15% of the kinetic energy are: Pb1 (39%) and Pb2 (39%) in the A1 line at 88 cm⁻¹; Br1 (45%) and Br3 (32%) in the B2 line at 86 cm⁻¹; Br2 (41%), Br1 (33%) and Br3 (17%) in the A1 line at 114 cm⁻¹. An element's sites are numbered in the structure's order.", "With a least direct gap of only 2.35 eV in r²SCAN+rVV10, the Raman strengths are rough, and in our test a gap of 1.2 eV gave ZnO the wrong strongest line. They grow fast as a gap narrows, so any error in the gap shows in them, and a laser of 2.33 eV that is near the real gap, or above it, gives other strengths, by resonance.", "An imaginary frequency means that in r²SCAN+rVV10 the crystal would distort along that vibration. Moving the atoms along the vibration at 28i cm⁻¹ would lower the space group to Cm.", "Polar modes are given at their transverse frequencies, with only the Raman area that is scattered within about 15 cm⁻¹ of those. Their longitudinal and oblique waves scatter at other frequencies, up to 203 cm⁻¹, and are left out of the lines, the total and the shares."]}, "run_times": {"this_property": ["r²SCAN+rVV10 finite-difference Γ-point phonons with their ground state (11 atoms, 60 k-points): 86 s on 16 vCPUs (AMD EPYC).", "r²SCAN DFPT permittivity and Born charges with their ground state (11 atoms, 60 k-points, further k-points of its own for the field's response): 33 s on 16 vCPUs (AMD EPYC).", "r²SCAN DFPT Raman tensors and χ⁽²⁾ with their ground state (11 atoms, 60 k-points, further k-points of its own for the field's response): 1.9 min on 16 vCPUs (AMD EPYC).", "Together these used 62 vCPU-minutes."]}}